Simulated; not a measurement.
{"formula": "KZnIn6", "space_group": "P4/mmm", "property": "relaxed structure and formation energy", "method": {"name": "r²SCAN", "program": "dft", "known_error": "On alloys and other crystals with few anions or none in our tests, it missed measured formation enthalpies by 0.05 eV per atom and volumes by 1.5% on average. Its competing phases and elements may have used any of our builds. Put on one zero, their energies agreed within 0.13 meV per atom in nine of ten, but about one magnetic run in fifty ended in another state."}, "notes": ["A learned potential took the relaxation's first steps, and DFT finished it. No distortion of lower symmetry was looked for, except any that an order of spins or orbitals brings, so the crystal may be unstable against one.", "The hull is built from a list of measured and predicted phases of these elements, in the same method. Most of those were relaxed by a learned potential and then loosely by DFT, which in a few left the potential's cell as it was.", "The states at the Fermi level are averaged over about 0.1 eV.", "A label such as In1 counts that element's sites, in the structure's order.", "The formation energy is relative to bcc K, hcp Zn and tetragonal In.", "Our list of phases has no other structure of this formula, so none was compared."], "structure": {"cell": {"a": 4.97, "c": 8.995}, "sites": [["K", "1a", 0, 0, 0], ["Zn", "1b", 0, 0, 0.5], ["In", "2h", 0.5, 0.5, 0.1575], ["In", "4i", 0, 0.5, 0.3336]], "relaxed_in": "r²SCAN", "before_relaxation": {"source": "a calculated one from the Alexandria database", "space_group": "P4/mmm", "cell": {"a": 5.064, "c": 9.095}, "sites": [["K", "1a", 0, 0, 0], ["Zn", "1b", 0, 0, 0.5], ["In", "2h", 0.5, 0.5, 0.1579], ["In", "4i", 0, 0.5, 0.3339]]}}, "values": {"formation_energy_eV_per_atom": -0.164, "energy_above_hull_meV_per_atom": 3, "cohesive_energy_eV_per_atom": 2.25, "band_gap_eV": 0.0, "states_at_fermi_level_per_eV_per_atom": 0.23, "unenhanced_sommerfeld_coefficient_mJ_per_K2_per_mol_of_atoms": 0.54, "density_g_per_cm3": 5.93, "volume_Å3_per_atom": 27.78, "magnetic_order": "none", "dimensions_of_bonding": 3, "is_polar": false, "nearest_neighbours_Å": {"In–In": 2.83, "Zn–In": 2.9, "K–In": 3.79}, "neighbours": {"K": "16 In (8 at 3.79 and 8 at 3.90 Å)", "Zn": "8 In at 2.90 Å [cube]", "In1": "5 In (1 at 2.83 and 4 at 2.95 Å) and 4 K at 3.79 Å", "In2": "2 Zn at 2.90 Å, 7 In (2 at 2.95, 1 at 2.99 and 4 at 3.51 Å) and 2 K at 3.90 Å"}, "lowest_mixture_of_other_formulas": [{"formula": "KIn7", "space_group": "P4/mmm", "share_of_atoms": 0.769, "formation_energy_eV_per_atom": -0.166, "structure_is_by_analogy": true}, {"formula": "KZn13", "space_group": "Fm-3c", "share_of_atoms": 0.135, "formation_energy_eV_per_atom": -0.105, "structure_is_from": "the Materials Project"}, {"formula": "KIn4", "space_group": "I4/mmm", "share_of_atoms": 0.096, "formation_energy_eV_per_atom": -0.25, "structure_is_from": "the Materials Project"}], "energy_above_that_mixture_meV_per_atom": 3}, "notes_on_the_results": {"notes": ["The relaxed crystal is itself among the listed phases, one from Alexandria.", "No moments survive from a start with parallel spins."]}, "run_times": {"relaxation_and_ground_state": ["The learned potential PET-MAD, first guess at the structure, which DFT may not use (8 atoms): 10 s on 4 vCPUs (AMD EPYC).", "r²SCAN single point, 4 runs (8 atoms): from 10 s (150 k-points, light settings) to 18 s (150 k-points, spin-polarised, light settings) on 4 vCPUs (Intel Xeon), summing to 58 s.", "r²SCAN relaxation (8 atoms, 192 k-points, 5 steps): 30 s on 4 vCPUs (Intel Xeon).", "r²SCAN single point with band energies (8 atoms, 192 k-points, bands at 123 k-points): 7 s on 16 vCPUs (Intel Xeon).", "Together these used 8.4 vCPU-minutes."]}}